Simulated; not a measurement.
{"series": "Capture at the levels of N_Ge in germanium", "what_changes": "the charge", "about": "These values are gathered from the members' own records, and the series may have further members that aren't given here. A pair of members is compared in the methods that have both. The methods disagree on it if two put it in opposite orders, each by more than any stated margin, and it's otherwise too close to tell if one is within that margin. Signs are counted likewise. A percentage is null where the mean size is within the margin. Agreement between methods doesn't show that they're right.", "quantities": [{"quantity": "the level above the valence band, in eV", "methods_and_checks": ["DFT, in supercells of 120 to 224 sites, with the screened hybrid HSE06, r²SCAN with 1/ε∞ of exact exchange (DD-r²SCAN), the middle-range hybrid HISS and plain r²SCAN. Each has its own band edges and its own curves, along the line between the two charges' minima. A small v is a vacancy. HSE06's levels passed their lab check, missing 55 measured ones, mostly in Si, Ge and GaN, by 0.13 eV on average (10% of the gap), while HISS's and r²SCAN's failed it. HSE06's differences within a host missed by 0.14 eV, nearly their own mean size, its only three in oxides were about 0.4 eV too shallow, and no gate oxide or silicon nitride was checked."], "members": [{"member": "(+1/0)", "HSE06": 0.31, "DD-r²SCAN": 0.21, "HISS": 0.55, "r²SCAN": 0.06}, {"member": "(0/-1)", "note": "Its own record has further notes.", "HISS": 0.57, "r²SCAN": 0.2}]}, {"quantity": "the mean of the two charges' relaxation energies, in eV", "methods_and_checks": ["DFT, in supercells of 120 to 224 sites, with the screened hybrid HSE06, r²SCAN with 1/ε∞ of exact exchange (DD-r²SCAN), the middle-range hybrid HISS and plain r²SCAN. Each has its own band edges and its own curves, along the line between the two charges' minima. A small v is a vacancy. These missed their lab check: 20 in HSE06, mostly in GaN, were too large by 0.17 eV on average (53% of their mean), as an offset and not a factor, though changes within a host were good to 28%."], "members": [{"member": "(+1/0)"}, {"member": "(0/-1)", "note": "Its own record has further notes. HSE06's, DD-r²SCAN's and r²SCAN's rest on an extended curve."}]}, {"quantity": "the classical barrier to capturing an electron, in eV, where the level is in the gap and the curves give one under 2.5", "methods_and_checks": ["DFT, in supercells of 120 to 224 sites, with the screened hybrid HSE06, r²SCAN with 1/ε∞ of exact exchange (DD-r²SCAN), the middle-range hybrid HISS and plain r²SCAN. Each has its own band edges and its own curves, along the line between the two charges' minima. A small v is a vacancy. These missed their lab check: half of 16 in HSE06 were 0.12 to 2.3 eV where the measured activation energy is under 0.09, so a high one doesn't show that the real capture is slow."], "members": [{"member": "(+1/0)", "note": "HSE06's, DD-r²SCAN's and r²SCAN's rest on an extended curve."}, {"member": "(0/-1)", "note": "Its own record has further notes. HSE06's is not found, as the level stops moving. HISS's rests on an extended curve."}]}, {"quantity": "the classical barrier to capturing a hole, in eV, where the level is in the gap and the curves give one under 2.5", "methods_and_checks": ["DFT, in supercells of 120 to 224 sites, with the screened hybrid HSE06, r²SCAN with 1/ε∞ of exact exchange (DD-r²SCAN), the middle-range hybrid HISS and plain r²SCAN. Each has its own band edges and its own curves, along the line between the two charges' minima. A small v is a vacancy. These missed their lab check: half of 16 in HSE06 were 0.12 to 2.3 eV where the measured activation energy is under 0.09, so a high one doesn't show that the real capture is slow."], "members": [{"member": "(+1/0)", "r²SCAN": 0.01}, {"member": "(0/-1)", "note": "Its own record has further notes. HSE06's, DD-r²SCAN's and HISS's rest on an extended curve.", "HSE06": 0.0, "DD-r²SCAN": 0.0, "HISS": 0.02, "r²SCAN": 0.01}]}]}